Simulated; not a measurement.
{"formula": "HfNb2", "space_group": "I4/mmm", "property": "orbital make-up of the electronic states", "method": {"name": "r²SCAN, with Löwdin's projections of the states", "program": "our DFT code", "known_error": "In our tests on 61 crystals, our DFT code and VASP agreed within 0.05 eV on a centre and 1 point on a share nine times in ten, but another choice of orbitals often changes a share by 10 to 60% of itself, and typically moves a centre by 0.1 eV, or by 0.3 for an early metal's d and 0.7 for a metal's p."}, "notes": ["Our DFT code projects the states on free atoms' orbitals, made orthogonal by Löwdin's method, and our own script averages over energy, so counts and shares are approximate.", "A shell's centre is the mean energy of the middle 80% of its filled states, over all its element's atoms, and its marks are the means around their 10% and 90% points. Its count includes its share of the bonds, so a formally empty shell has one too.", "Energies are from the Fermi level, and states are counted down to −17 eV. A shell may have gaps between its marks, so its centre is a mean and needn't be a level. Weight in a distant band can pull a mark far out, and the centre too.", "Densities of states are of both spins, and are converged to about 5%, except beside narrow peaks and in dips. Those at the Fermi level are averaged over about 0.1 eV, so beside a steep edge they take in its tail.", "The rest of the states lies in shells that aren't named, such as most elements' outer s, or in no orbital, as between the atoms. Most metals' empty p shells aren't projected on, so their neighbours' counts and shares take in part of that weight.", "These states are calculated without spin–orbit coupling, which would split Hf 5d."], "values": {"filled_shells": {"Hf 5d": {"electrons_per_atom": 2.9, "centre_eV": -1.57, "lower_mark_eV": -3.2, "upper_mark_eV": -0.2}, "Nb 4d": {"electrons_per_atom": 4.3, "centre_eV": -1.6, "lower_mark_eV": -3.2, "upper_mark_eV": -0.4}}, "states_at_the_fermi_level_per_eV_per_atom": 1.33, "mean_states_per_eV_per_atom_in_ranges_from_the_fermi_level": {"−1.5 to 0 eV": 1.51, "−0.3 to 0 eV": 1.41, "0 to 0.3 eV": 1.34, "0 to 1.5 eV": 0.78}, "shares_at_the_fermi_level_percent": {"Nb 4d": 58, "Hf 5d": 30, "the rest": 12}, "states_at_the_fermi_level_per_eV_per_atom_of_its_element": {"Hf 5d": 1.2, "Nb 4d": 1.15}}, "structure": {"cell": {"a": 3.374, "c": 10.237}, "sites": [["Hf", "2a", 0, 0, 0], ["Nb", "4e", 0, 0, 0.3184]], "relaxed_in": "r²SCAN", "starting_structure": "a calculated one from the Alexandria database"}, "ground_state": {"method": "r²SCAN", "program": "our DFT code", "energy_above_hull_meV_per_atom": 42, "magnetic_order": "none"}, "notes_on_the_results": {"notes": ["Within 1.5 eV of the Fermi level the density of states, per eV and atom and averaged over about 0.1 eV, is highest (2.12) at −1.30 eV. It stays above half of that from −1.53 to +0.38 eV, which reaches beyond those 1.5 eV. Within 1.5 eV of the Fermi level it is lowest (0.37) at +1.10 eV.", "The remaining notes are on the crystal's structure and ground state.", "Another structure of this formula, one from OQMD in space group P6_3/mmc, lies 15 meV per atom below the crystal."]}, "run_times": {"this_property": ["Our DFT code, r²SCAN single point with density of states (3 atoms, 11×11×11 k-mesh, 20×20×20 k-mesh for the density of states): 40 s on 4 vCPUs (Intel Xeon)."]}}